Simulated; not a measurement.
{"series": "Core levels after a step on bare Mo(110): HfL₄ dissociates at its bond to L", "what_changes": "the ligand L", "about": "These values are gathered from the members' own records, and the series may have further members that aren't given here. A pair of members is compared in the methods that have both. The methods disagree on it if two put it in opposite orders, each by more than any stated margin, and it's otherwise too close to tell if one is within that margin. Signs are counted likewise. A percentage is null where the mean size is within the margin. Agreement between methods doesn't show that they're right.", "quantities": [{"quantity": "Hf 4f7/2 binding energy from the Fermi level, in eV", "methods_and_checks": ["Plane-wave PAW DFT in VASP 6.6.1, as the difference of total energies with and without a core hole, corrected on a surface for the hole's periodic images. Each functional takes the same structure, which r²SCAN+rVV10 in our DFT code relaxed, mostly from a learned potential's proposal. Each element's binding energies are tied to one measured line, so the functionals' agreement on their size shows little, and it's their changes between members that test them. The runs have a frozen core, and on our test molecules r²SCAN's 2p shifts of Al, Si, P and S were on average 6 to 7% larger than all-electron PySCF's, by up to 0.6 eV, and some metals' were off by as large a share or more. A small shift whose initial- and final-state parts nearly cancel can be off by a larger one. A member with unlike atoms of an element gives the sort that its note names. Unless the quantity names an element, that atom can be of another element from one member to the next, as the one that binds comes first. Outside metals each face has its own zero, its vacuum level, so a change of binding energy between faces includes that of their potentials, and spectra wouldn't show it as it stands. Members can differ in their site and coverage, and their own records have the known errors."], "members": [{"member": "Cl", "note": "4f7/2 of Hf in Cl3Hf, bonded to 3 Cl, and to 4 Mo of the surface; its sort is unchecked against measurements", "r²SCAN": 15.44, "RPBE": 15.37, "PBEsol": 15.31}, {"member": "NMe₂", "note": "4f7/2 of Hf in C6H18HfN3, bonded to 3 N, and to 2 Mo of the surface; its sort is unchecked against measurements", "r²SCAN": 14.92, "RPBE": 14.86, "PBEsol": 14.77}], "agreement": {"margin": 0.1, "all methods": {"on_each_member's_sign": {"agree": 2, "disagree": 0}, "on_each_pair's_order": {"agree": 1, "disagree": 0}}, "RPBE against r²SCAN": {"on_each_member's_sign": {"agree": 2, "disagree": 0}, "on_each_pair's_order": {"agree": 1, "disagree": 0}, "mean_difference": -0.065, "mean_absolute_difference_as_percent_of_the_mean_size": 0.4, "mean_absolute_difference_in_changes_between_members_as_percent_of_their_mean_size": 1.9}, "PBEsol against r²SCAN": {"on_each_member's_sign": {"agree": 2, "disagree": 0}, "on_each_pair's_order": {"agree": 1, "disagree": 0}, "mean_difference": -0.14, "mean_absolute_difference_as_percent_of_the_mean_size": 0.9, "mean_absolute_difference_in_changes_between_members_as_percent_of_their_mean_size": 3.8}}}, {"quantity": "shift from the substrate's own line, of a surface atom that the species has changed, in eV", "methods_and_checks": ["Plane-wave PAW DFT in VASP 6.6.1, as the difference of total energies with and without a core hole, corrected on a surface for the hole's periodic images. Each functional takes the same structure, which r²SCAN+rVV10 in our DFT code relaxed, mostly from a learned potential's proposal. Each element's binding energies are tied to one measured line, so the functionals' agreement on their size shows little, and it's their changes between members that test them. The runs have a frozen core, and on our test molecules r²SCAN's 2p shifts of Al, Si, P and S were on average 6 to 7% larger than all-electron PySCF's, by up to 0.6 eV, and some metals' were off by as large a share or more. A small shift whose initial- and final-state parts nearly cancel can be off by a larger one. A member with unlike atoms of an element gives the sort that its note names. Unless the quantity names an element, that atom can be of another element from one member to the next, as the one that binds comes first. Outside metals each face has its own zero, its vacuum level, so a change of binding energy between faces includes that of their potentials, and spectra wouldn't show it as it stands. Members can differ in their site and coverage, and their own records have the known errors."], "members": [{"member": "Cl", "note": "3d5/2 of surface Mo bonded to 10 Mo, and to Cl and Hf of the species; its sort is unchecked against measurements", "r²SCAN": -0.12, "RPBE": -0.13, "PBEsol": -0.12}, {"member": "NMe₂", "note": "3d5/2 of surface Mo bonded to 10 Mo, and to N of the species; its sort is unchecked against measurements", "r²SCAN": -0.15, "RPBE": -0.17, "PBEsol": -0.16}], "agreement": {"margin": 0.1, "all methods": {"on_each_member's_sign": {"agree": 2, "disagree": 0}, "on_each_pair's_order": {"agree": 0, "disagree": 0, "too_close_to_tell": 1}}, "RPBE against r²SCAN": {"on_each_member's_sign": {"agree": 2, "disagree": 0}, "on_each_pair's_order": {"agree": 0, "disagree": 0, "too_close_to_tell": 1}, "mean_difference": -0.015, "mean_absolute_difference_as_percent_of_the_mean_size": 11.1, "mean_absolute_difference_in_changes_between_members_as_percent_of_their_mean_size": null}, "PBEsol against r²SCAN": {"on_each_member's_sign": {"agree": 2, "disagree": 0}, "on_each_pair's_order": {"agree": 0, "disagree": 0, "too_close_to_tell": 1}, "mean_difference": -0.005, "mean_absolute_difference_as_percent_of_the_mean_size": 3.7, "mean_absolute_difference_in_changes_between_members_as_percent_of_their_mean_size": null}}}]}